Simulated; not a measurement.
{"formula": "Co4Si5", "space_group": "P2_1/m", "property": "Bader charges", "method": {"name": "r²SCAN, with Bader's analysis of the density", "program": "our DFT code", "known_error": "In our tests on over 100 crystals, our DFT code's and VASP's mean charges of an element differed by 0.01 e in the median, and by about 0.3 e at most, in perchlorates, where our DFT code's match a calculation with all the electrons."}, "notes": ["Sites are numbered by element in the order of the structure's list, and are given only where an element's atoms differ by 0.05 e or more.", "A Bader charge is not an oxidation state: in a salt it's usually smaller, and in an alloy it also counts how the atoms share the space.", "Our own script averages the atoms' charges, and gives any maximum of the density on a bond between two like atoms of a non-metal or metalloid to those atoms.", "Electrons between the atoms, as in an electride, count as an atom's unless the density has a maximum there.", "The remaining notes are on the crystal's structure and ground state.", "r²SCAN puts the magnetic metals Cr, Fe and Co too low in energy beside many of their compounds, so one that has been made can seem unstable, most of all where that element is among its competing phases."], "values": {"mean_charges_e": {"Co": -0.64, "Si": 0.51}, "charges_of_unlike_sites_e": {"Co1": -0.75, "Co2": -0.48, "Co3": -0.69, "Co4": -0.65, "Si1": 0.37, "Si2": 0.78, "Si3": 0.31, "Si4": 0.54, "Si5": 0.56}, "mean_basin_volumes_Å3": {"Co": 12.3, "Si": 11.5}}, "structure": {"cell": {"a": 5.535, "b": 3.377, "c": 11.606, "beta": 100.33}, "sites": [["Co", "2e", 0.105, 0.25, 0.2741], ["Co", "2e", 0.2063, 0.25, 0.0526], ["Co", "2e", 0.2774, 0.25, 0.7248], ["Co", "2e", 0.3028, 0.25, 0.4981], ["Si", "2e", 0.0152, 0.25, 0.8589], ["Si", "2e", 0.4711, 0.25, 0.2284], ["Si", "2e", 0.4841, 0.25, 0.9203], ["Si", "2e", 0.6463, 0.25, 0.6331], ["Si", "2e", 0.8898, 0.25, 0.4224]], "relaxed_in": "r²SCAN", "starting_structure": "a guess, made by putting other elements into another crystal's structure, and relaxing or resizing it with learned potentials"}, "ground_state": {"method": "r²SCAN", "program": "our DFT code", "energy_above_hull_meV_per_atom": 90, "magnetic_order": "none"}, "run_times": {"this_property": ["Our DFT code, r²SCAN single point with Bader charges (18 atoms, 432 k-points): 43 s on 16 vCPUs (AMD EPYC)."]}}